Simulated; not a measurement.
{"formula": "Tl2PdSe2", "space_group": "Pbam", "property": "orbital make-up of the electronic states", "method": {"name": "r²SCAN+rVV10, with Löwdin's projections of the states", "program": "our DFT code", "known_error": "In our tests on 61 crystals, our DFT code and VASP agreed within 0.05 eV on a centre and 1 point on a share nine times in ten, but another choice of orbitals often changes a share by 10 to 60% of itself, and typically moves a centre by 0.1 eV, or by 0.3 for an early metal's d and 0.7 for a metal's p."}, "notes": ["Our DFT code projects the states on free atoms' orbitals, made orthogonal by Löwdin's method, and our own script averages over energy, so counts and shares are approximate.", "A shell's centre is the mean energy of the middle 80% of its filled states, over all its element's atoms, and its marks are the means around their 10% and 90% points. Its count includes its share of the bonds, so a formally empty shell has one too.", "Energies are from the Fermi level, and states are counted down to −12 eV, or −17 for Tl 6s, Tl 6p and Se 4p. A shell may have gaps between its marks, so its centre is a mean and needn't be a level. Weight in a distant band can pull a mark far out, and the centre too.", "Densities of states are of both spins, and are converged to about 5%, except beside narrow peaks and in dips. Those at the Fermi level are averaged over about 0.1 eV, so beside a steep edge they take in its tail.", "The rest of the states lies in shells that aren't named, such as most elements' outer s, or in no orbital, as between the atoms. Most metals' empty p shells aren't projected on, so their neighbours' counts and shares take in part of that weight.", "These states are calculated without spin–orbit coupling, which would split Se 4p and Tl 6p."], "caution": "The crystal's structure or ground state is in some doubt; see the notes after the results.", "structure": {"cell": {"a": 6.035, "b": 11.373, "c": 3.695}, "sites": [["Tl", "4g", 0.1131, 0.347, 0], ["Pd", "2a", 0, 0, 0], ["Se", "4h", 0.1795, 0.1124, 0.5]], "relaxed_in": "r²SCAN+rVV10", "starting_structure": "a calculated one from the Materials Project"}, "values": {"filled_shells": {"Tl 6s": {"electrons_per_atom": 1.8, "centre_eV": -5.5, "lower_mark_eV": -7.2, "upper_mark_eV": -1.6}, "Tl 6p": {"electrons_per_atom": 1.1, "centre_eV": null, "lower_mark_eV": null, "upper_mark_eV": -1.5}, "Pd 4d": {"electrons_per_atom": 9.0, "centre_eV": -3.41, "lower_mark_eV": -5.1, "upper_mark_eV": -1.6}, "Se 4p": {"electrons_per_atom": 4.4, "centre_eV": -3.08, "lower_mark_eV": -6.0, "upper_mark_eV": -1.1}}, "states_at_the_fermi_level_per_eV_per_atom": 0.079, "mean_states_per_eV_per_atom_in_ranges_from_the_fermi_level": {"−1.5 to 0 eV": 0.44, "−0.3 to 0 eV": 0.063, "0 to 0.3 eV": 0.25, "0 to 1.5 eV": 0.32}, "shares_at_the_fermi_level_percent": {"Se 4p": 40, "Pd 4d": 25, "Tl 6p": 20, "Tl 6s": 7, "the rest": 8}, "states_at_the_fermi_level_per_eV_per_atom_of_its_element": {"Tl 6s": 0.013, "Tl 6p": 0.04, "Pd 4d": 0.097, "Se 4p": 0.08}}, "ground_state": {"method": "r²SCAN+rVV10", "program": "our DFT code", "energy_above_hull_meV_per_atom": 0, "magnetic_order": "none"}, "notes_on_the_results": {"notes": ["Part of Tl 6p lies far down, among the s bands, which pull its lower mark down to −13.0 eV, and can pull its centre too, which comes out at −4.76 eV, so neither is given as a value.", "Within 1.5 eV of the Fermi level the density of states, per eV and atom and averaged over about 0.1 eV, is highest (0.90) at −1.05 eV. Within 1.5 eV of the Fermi level it is lowest (0.046) at −0.10 eV.", "The remaining notes are on the crystal's structure and ground state.", "The ground state's bands, in r²SCAN+rVV10, touch or overlap only slightly, and that functional can close a real gap.", "Spin–orbit coupling takes the ground state's density of states at the Fermi level from 0.08 to 0.12 per eV per atom."]}, "run_times": {"this_property": ["Our DFT code, r²SCAN+rVV10 single point with density of states (10 atoms, 180 k-points, 1,188-point k-mesh for the density of states): 31 s on 16 vCPUs (AMD EPYC)."]}}